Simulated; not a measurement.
{"formula": "Cr2GaC", "space_group": "P6_3/mmc", "property": "the elastic constants, and the bulk, shear and Young's moduli", "method": {"name": "small strains, starting from the crystal as relaxed in MS2", "program": "VASP 6.6.1", "run_in": "MS2", "as_run": ["VASP strained the relaxed crystal, in MS2."], "in_general": "The cell is strained slightly along each independent direction, its atoms are relaxed, and the elastic constants are read from the stresses, in the ground state's own method and magnetic order. The moduli are Hill's means for a dense polycrystal at 0 K. They say how a perfect crystal gives at first, and nothing of when it yields or breaks. Our DFT code, VASP or ABINIT gives the forces and stresses, and our own scripts fit the constants to them. Outside our DFT code they also relax the atoms, and they correct VASP's stress for its cutoff.", "caveats": ["In our tests on magnetic metals, MS2's runs in VASP on one structure settled in states up to 0.17 eV per atom apart."]}, "notes": ["VASP strained the relaxed crystal, in MS2."], "structure": {"cell": {"a": 2.951, "c": 12.455}, "sites": [["Cr", "4f", "1/3", "2/3", 0.5839], ["Ga", "2c", "1/3", "2/3", 0.25], ["C", "2a", 0, 0, 0]], "relaxed_in": "MS2", "starting_structure": "a calculated one from the Materials Project"}, "values": {"bulk_modulus_in_GPa": 150, "shear_modulus_in_GPa": 93, "Young's_modulus_in_GPa": 232}, "notes_on_the_results": {"notes": ["Elastic constants in GPa (atoms relaxed under strains of about 2%, x along a and y in the plane of a and b): C₁₁ = 265, C₁₂ = 108, C₁₃ = 78.0, C₃₃ = 290, C₄₄ = 103.", "A polycrystal, by Hill's mean: bulk modulus 150 GPa, shear modulus 93.2 GPa, Young's modulus 232 GPa, Poisson's ratio 0.24."]}, "run_times": {"this_calculation": ["The learned potential PET-OMat, finite-difference Hessian to precondition DFT's relaxation, 5 runs (8 atoms): 9 to 10 s each on 4 vCPUs (Intel Xeon), summing to 48 s.", "VASP, MS2 relaxation in a fixed cell for the elastic constants, 5 runs (8 atoms, 3,174 k-points, spin-polarised): from 17 min (2 steps) to 4.2 h (6 steps) on 32 vCPUs, summing to 8.1 h.", "Together these used 260 vCPU-hours."]}}